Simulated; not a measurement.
{"formula": "LaTe3", "space_group": "Cmcm", "property": "relaxed structure and ground state", "method": {"name": "vdW-DF2", "program": "VASP 6.6.1", "in_general": "The crystal is relaxed with density functional theory in VASP, a plane-wave PAW code, using vdW-DF2, a nonlocal van der Waals functional, with spin. DFT starts from a learned potential's guess (PET-MAD or PET-OMat) where that lies near the starting structure, and from the starting structure too where the guess goes far. A few collinear magnetic orders are tried wherever a moment survives, and the relaxation keeps the starting symmetry unless such an order lowers it. All this is at 0 K, for perfectly ordered crystals, without zero-point energy, spin–orbit coupling or a Hubbard U. VASP gives the energies, forces and stresses, and our own optimiser moves the atoms and the cell, with the stress corrected for the finite cutoff."}, "values": {"volume_Å3_per_atom": 36.76, "density_g_per_cm3": 5.89, "formation_energy_eV_per_atom": -1.053, "band_gap_eV": 0.0, "magnetic_order": "none"}, "structure": {"cell": {"a": 4.597, "b": 27.836, "c": 4.597}, "sites": [["La", "4c", 0, 0.1706, 0.25], ["Te", "4c", 0, 0.2952, 0.25], ["Te", "4c", 0, 0.573, 0.25], ["Te", "4c", 0, 0.9272, 0.25]], "relaxed_in": "vdW-DF2", "starting_structure": "a calculated one from the Materials Project", "before_relaxation": {"space_group": "Cmcm", "cell": {"a": 4.428, "b": 27.172, "c": 4.431}, "sites": [["La", "4c", 0, 0.1705, 0.25], ["Te", "4c", 0, 0.295, 0.25], ["Te", "4c", 0, 0.5734, 0.25], ["Te", "4c", 0, 0.9265, 0.25]]}}, "notes_on_the_results": {"notes": ["Relaxed LaTe₃: space group Cmcm, 8 atoms in the primitive cell, 36.76 Å³ per atom, 5.89 g/cm³", "Neighbours: La has 9 Te (4 at 3.39, 1 at 3.47 and 4 at 3.56 Å). Te1 has 5 La (4 at 3.39 and 1 at 3.47 Å). Te2 has 4 Te at 3.25 Å and 2 La at 3.56 Å. Te3 has 4 Te at 3.25 Å and 2 La at 3.56 Å.", "The strongest bonds, judged by their lengths, form layers, and the shortest contact between those is Te–Te at 4.66 Å.", "Formation energy: −1.053 eV per atom, from double hcp La (space group P6_3/mmc) and trigonal Te (space group P3_121).", "Magnetism: no moments. No lower state came from starting with parallel spins.", "Band gap (vdW-DF2): none, so it is a metal. The density of states at the Fermi level, averaged over about 0.1 eV, is 0.26 per eV per atom."]}, "run_times": {"this_calculation": ["VASP, vdW-DF2 single point, 3 runs (8 atoms, light settings): from 43 s (96 k-points) to 80 s (96 k-points, spin-polarised) on 16 vCPUs (Intel Xeon), summing to 2.8 min.", "The learned potential PET-OMat, finite-difference Hessian to precondition DFT's relaxation, 2 runs (8 atoms): 7 s each on 4 vCPUs (Intel Xeon).", "VASP, vdW-DF2 relaxation, 2 runs (8 atoms, 5 steps): 6.2 min (80 k-points) and 8.6 min (144 k-points) on 16 vCPUs.", "VASP, vdW-DF2 single point with band energies (8 atoms, 144 k-points, bands at 102 k-points): 4.0 min on 16 vCPUs (Intel Xeon).", "Together these used 5.8 vCPU-hours."]}}